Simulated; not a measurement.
{"formula": "InCrO3", "space_group": "R-3", "property": "magnetic ground state among collinear orders", "method": {"name": "r²SCAN+U (U = 1 eV on Cr)", "program": "dft", "known_error": "On oxides and halides with a U in our tests, it told rightly whether a magnet has a net moment or is an antiferromagnet in 158 of 184, missed measured ordered moments by 0.3 μB on average, and gave an order to 10 of 11 that really have none. Its competing phases and elements may have used any of our builds. Put on one zero, their energies agreed within 0.13 meV per atom in nine of ten, but about one magnetic run in fifty ended in another state."}, "notes": ["The moments are spins alone, and a site's is that within a sphere whose radius is about 0.4 of its atom's shortest bond.", "In our tests on oxides, the gap in r²SCAN with a U missed measured ones by 0.5 eV on average, and was about as often too wide as too narrow."], "caution": "Some of these results are doubtful; see the notes after them.", "values": {"magnetic_order": "ferromagnetic", "kind_of_order_is_decided_in_this_method": false, "net_moment_μB_per_formula_unit": 3.0, "magnetisation_T": 0.62, "site_moments_μB": {"Cr": 2.47}, "list_of_orders": [{"order": "parallel spins", "energy_meV_per_magnetic_atom": 0}, {"order": "spins opposed in none of the Cr–Cr pairs at 3.04 Å, all at 4.40 Å and all at 5.87 Å", "energy_meV_per_magnetic_atom": 0.5}, {"order": "spins opposed in 1/3 of the Cr–Cr pairs at 3.04 Å, all at 4.40 Å and 1/3 at 5.87 Å", "energy_meV_per_magnetic_atom": 0.5}, {"order": "spins opposed in 1/3 of the Cr–Cr pairs at 3.04 Å, none at 4.40 Å and 2/3 at 5.87 Å", "energy_meV_per_magnetic_atom": 0.7}, {"order": "spins opposed in all of the Cr–Cr pairs at 3.04 Å, all at 4.40 Å and all at 5.87 Å", "energy_meV_per_magnetic_atom": 5.4}]}, "measured": ["Measured on InCrO3 (Pnma): ordered moment 2.5 μB (for Cr, at 1.5 K, by neutron diffraction, on a polycrystal).", "Measured on InCrO3 (Pnma): ordered moment 2.5 μB (for Cr, 1.5 K, neutron powder diffraction)."], "structure": {"cell": {"a": 5.242, "c": 14.137}, "sites": [["In", "6c", 0, 0, 0.1371], ["Cr", "6c", 0, 0, 0.3445], ["O", "18f", 0.0219, 0.3091, 0.255]], "relaxed_in": "r²SCAN+U (U = 1 eV on Cr)", "starting_structure": "a calculated one from the Alexandria database"}, "ground_state": {"method": "r²SCAN+U", "program": "dft", "energy_above_hull_meV_per_atom": 42}, "notes_on_the_results": {"notes": ["By their coarse meshes of k-points, the list's energies can be several meV off.", "The magnetic order is undecided, since the lowest states are too close to rank with confidence. One of them has opposed spins and no net moment, and the values are for another.", "This is the lowest state found from ten collinear starts. The list's distances and energies, per Cr, are from rougher runs with fewer k-points, on the structure relaxed from parallel spins. With the two compared states relaxed and with the full k-points, the best other state (spins opposed in 1/3 of the pairs at 3.04 Å, all at 4.40 Å and 1/3 at 5.87 Å) lies 0.2 meV per Cr higher. The gap depends on the order: in r²SCAN+U and on the same k-points, another state, with opposed spins and no net moment, has a gap that is 0.29 eV wider. The list leaves out further states, from +1.2 up."]}}